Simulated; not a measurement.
{"series": "Single impacts of Ar at 50 eV on β-Si₃N₄(0001) with 6.0 NH₂ and 6.0 NH per nm², after adding 5.3 HCl per nm², along the normal", "what_changes": "the aim", "about": "These values are gathered from the members' own records, and the series may have further members that aren't given here. A pair of members is compared in the methods that have both. The methods disagree on it if two put it in opposite orders, each by more than any stated margin, and it's otherwise too close to tell if one is within that margin. Signs are counted likewise. A percentage is null where the mean size is within the margin. Agreement between methods doesn't show that they're right.", "quantities": [{"quantity": "the greatest kinetic energy of any of the slab's atoms, in eV", "methods_and_checks": ["Each value is from one trajectory of a neutral atom into a slab at rest, by Born–Oppenheimer dynamics in VASP in the functional that is named. It hasn't been checked against measurements."], "members": [{"member": "a point 0.1 Å from the highest Si atom", "note": "Its own record lists a doubt.", "r²SCAN": 18.32}, {"member": "point 1 of an evenly scattered sequence", "note": "Its own record lists a doubt.", "r²SCAN": 6.13}]}, {"quantity": "the potential energy at the step with the greatest force on the projectile, in eV", "methods_and_checks": ["Single points in VASP on structures from one r²SCAN trajectory for each member, counted from the slab at rest and the projectile far away. All the methods share those structures, and what an impact leaves is partly chance, so their agreement doesn't make a jump between members a trend. No such energy has been checked against a measurement."], "members": [{"member": "a point 0.1 Å from the highest Si atom", "note": "Its own record lists a doubt.", "r²SCAN": 10.21, "r²SCAN+rVV10": 10.11, "PBEsol": 9.56, "RPBE": 10.37}, {"member": "point 1 of an evenly scattered sequence", "note": "Its own record lists a doubt.", "r²SCAN": 9.53, "r²SCAN+rVV10": 9.34, "PBEsol": 8.91, "RPBE": 10.15}], "agreement": {"margin": 0.2, "all methods": {"on_each_member's_sign": {"agree": 2, "disagree": 0}, "on_each_pair's_order": {"agree": 1, "disagree": 0}}, "r²SCAN+rVV10 against r²SCAN": {"on_each_member's_sign": {"agree": 2, "disagree": 0}, "on_each_pair's_order": {"agree": 1, "disagree": 0}, "mean_difference": -0.145, "mean_absolute_difference_as_percent_of_the_mean_size": 1.5, "mean_absolute_difference_in_changes_between_members_as_percent_of_their_mean_size": 13.2}, "PBEsol against r²SCAN": {"on_each_member's_sign": {"agree": 2, "disagree": 0}, "on_each_pair's_order": {"agree": 1, "disagree": 0}, "mean_difference": -0.635, "mean_absolute_difference_as_percent_of_the_mean_size": 6.4, "mean_absolute_difference_in_changes_between_members_as_percent_of_their_mean_size": 4.4}, "RPBE against r²SCAN": {"on_each_member's_sign": {"agree": 2, "disagree": 0}, "on_each_pair's_order": {"agree": 1, "disagree": 0}, "mean_difference": 0.39, "mean_absolute_difference_as_percent_of_the_mean_size": 4.0, "mean_absolute_difference_in_changes_between_members_as_percent_of_their_mean_size": 67.6}}}]}